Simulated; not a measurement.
{"material": "Os on InAs(110)", "family": "semiconductors under one contact", "design": {"semiconductor": "InAs", "face": "(110)", "contact": "Os"}, "name": "Os on InAs(110)", "semiconductor": "InAs", "semiconductor_face": "(110)", "contact": "Os", "contact_structure": "hcp", "contact_space_group": "P6_3/mmc", "spin": "none, so any magnetic order is left out", "terminating_element": null, "segregated_element": null, "method": "Periodic cells of alternating semiconductor and contact, each with two interfaces and its own orientation of the contact, which takes the strain. The learned potential PET-MAD chose each cell's endings and arrangement. Our DFT code then relaxed all but the semiconductor's middle in r²SCAN (PAW, 480 eV). A barrier joins r²SCAN's Fermi level to the bulk's HSE06 band edges through the electrostatic potential in that middle, with spin–orbit coupling in the valence edge. It and the interface energy are means of the cell's two interfaces. The interface energy is against the bulk semiconductor and the strained contact, whose strain energy is the learned potential's, at the chemical potentials given, which are in the middle of any range that is left free, and against the pure element for any added atoms. That with no reservoir has each cell at the potentials that favour it least, of those that the two crystals allow. A relaxation has settled once its forces are under 0.12 eV/Å and the next step promises under 0.03 eV, or once they are under 0.35 eV/Å and two steps have gained under 0.03 eV.", "check_against_measurements": {"summary": "The calculated electron barriers were compared with 84 published values, for cleanly laid metals and a few silicides on 16 semiconductors, and their difference between two semiconductors under one contact was 0.42 eV off (root mean square), or 0.38 eV without two partly finished cases. Diamond, SiC, GaN and ZnO were then set aside, as their barriers had been 0.6 to 1.2 eV off in separate checks of changing the contact, and on the other eleven it was 0.30 eV off, against 0.58 eV for predicting none, with barriers that were 0.16 eV too low on average, and nearly 0.4 eV on ZnS, ZnTe and CdTe. The difference between two contacts on one III–V crystal was worse than predicting none, and so was that between two nitrides or other such compounds on Si or Ge. On Ge, counting a later comparison, six of the seven contacts that were calculated under 0.35 eV measure 0.49 to 0.60. The ordered alloys, InAs, GaSb, AlSb, AlP, BP, BAs, BeTe, CdSe, the polar faces of CdS, compound contacts on any of these but Si and Ge, hole barriers, interface energies and the effect of changing the face are unchecked.", "properties": {"electron barrier": {"bar": "missed, with an error in a change of 0.42 eV, against a bar of 0.40 and 1.50 for predicting no change, once two partly finished cases are counted", "least_change_taken_as_resolved": "0.45 eV"}}, "failed": {"a barrier's change between two contacts on one III–V crystal": "an error in a change of 0.22 eV, against a bar of 0.40 and 0.17 for predicting no change", "a barrier's change between two nitrides or other such compounds on Si or Ge": "an error in a change of 0.36 eV, against a bar of 0.40 and 0.26 for predicting no change"}}, "notes": ["with one cell, the barrier is that of the arrangement found, and another search could give a different one", "arsenic's chemical potential is against its layers as r²SCAN relaxed them, which lie much further apart than in grey arsenic", "every interface is clean and at 0 K; the search lets the outer 3 to 4 Å of each crystal mix, which for a reactive metal can take up most or all of the contact, as that may be only 11 Å thick", "the search is short and can miss the lowest arrangement, and the barriers have no image lowering or band bending", "the k-mesh is shifted to leave out the zone's centre, so states at a band's very edge aren't sampled; a negative barrier means that the Fermi level lies in the band, and its size is rough", "VASP supplied the band edges' small steps from the k-mesh to the true extrema, and the spin–orbit shift"], "caution": "Some of these results are doubtful; see the notes after them.", "electron_barrier_eV": -0.83, "hole_barrier_eV": 1.08, "hse06_band_gap_eV": 0.25, "interface_energy_J_per_m2": 1.76, "interface_energy_with_no_reservoir_J_per_m2": 1.88, "values_are": "means over the cells", "cells_without_a_result": 0, "barrier_standard_error_eV": 0.14, "barrier_standard_error_is": "from the 0.14 eV by which such a contact's cells usually scatter", "chemical_potentials_against_the_elements_eV": {"In": -0.39, "As": -0.39, "Os": 0.0}, "cells": [{"contact_face": "(0001)", "contact_strains_percent": [3.6, -1.9], "area_angstrom2": 105.5, "formula": "As52In48Os128", "electron_barrier_eV": -0.83, "hole_barrier_eV": 1.08, "interface_energy_J_per_m2": 1.76, "k_mesh": [4, 2, 1], "largest_force_eV_per_angstrom": 0.113, "relaxation_settled": true, "thickest_mixed_layer_angstrom": 0.0, "contact_atoms": 128, "contact_atoms_over_3.6_angstrom_from_the_semiconductors": 96, "structure_from_the_learned_potential": {"lattice_angstrom": [[4.319, 6.108, 0.0], [-12.957, 6.108, 0.0], [-3.339, 2.67, 43.697]], "species": ["Os", "Os", "Os", "Os", "Os", "Os", "Os", "Os", "Os", "Os", "Os", "Os", "Os", "Os", "Os", "Os", "Os", "Os", "Os", "Os", "Os", "Os", "Os", "Os", "Os", "Os", "Os", "Os", "Os", "Os", "Os", "Os", "As", "As", "As", "As", "As", "As", "In", "In", "In", "In", "In", "In", "As", "In", "As", "As", "In", "As", "As", "As", "As", "In", "In", "As", "In", "In", "In", "As", "In", "As", "In", "As", "In", "As", "In", "As", "In", "As", "In", "As", "In", "As", "In", "As", "In", "As", "In", "As", "In", "As", "In", "As", "In", "As", "In", "As", "In", "As", "In", "As", "In", "As", "In", "As", "In", "As", "In", "As", "In", "As", "In", "As", "In", "As", "In", "In", "In", "In", "As", "As", "As", "As", "As", "As", "In", "As", "As", "In", "In", "In", "In", "In", "In", "In", "As", "As", "As", "As", "As", "As", "Os", "Os", "Os", "Os", "Os", "Os", "Os", "Os", "Os", "Os", "Os", "Os", "Os", "Os", "Os", "Os", "Os", "Os", "Os", "Os", "Os", "Os", "Os", "Os", "Os", "Os", "Os", "Os", "Os", "Os", "Os", "Os", "Os", "Os", "Os", "Os", "Os", "Os", "Os", "Os", "Os", "Os", "Os", "Os", "Os", "Os", "Os", "Os", "Os", "Os", "Os", "Os", "Os", "Os", "Os", "Os", "Os", "Os", "Os", "Os", "Os", "Os", "Os", "Os", "Os", "Os", "Os", "Os", "Os", "Os", "Os", "Os", "Os", "Os", "Os", "Os", "Os", "Os", "Os", "Os", "Os", "Os", "Os", "Os", "Os", "Os", "Os", "Os", "Os", "Os", "Os", "Os", "Os", "Os", "Os", "Os"], "cartesian_positions_angstrom": [[-2.457, 5.211, -16.485], [-0.573, 3.281, -16.475], [-4.338, 7.11, -16.469], [-7.051, 6.344, -16.465], [-9.777, 5.561, -16.444], [-8.952, 8.247, -16.446], [-1.366, 0.629, -16.433], [-3.527, 9.773, -16.438], [-11.624, 7.506, -16.428], [-1.625, 7.87, -16.425], [-5.166, 4.424, -16.433], [2.12, 4.05, -16.425], [-6.235, 9.022, -16.424], [-3.278, 2.511, -16.417], [-8.121, 10.909, -16.413], [0.25, 5.986, -16.41], [-0.932, 4.818, -14.411], [-7.377, 7.889, -14.375], [-8.173, 5.231, -14.368], [-4.68, 8.628, -14.366], [-3.581, 4.134, -14.367], [-5.525, 5.966, -14.354], [0.198, 0.272, -14.339], [1.834, 5.62, -14.324], [-2.808, 6.73, -14.337], [0.97, 2.952, -14.329], [-10.08, 7.142, -14.318], [-9.324, 9.739, -14.311], [-1.68, 2.191, -14.294], [-6.357, 3.325, -14.261], [-6.569, 10.521, -14.24], [-0.119, 7.478, -14.154], [-3.18, 2.746, -12.411], [-6.697, 4.96, -12.408], [-6.153, 8.656, -12.382], [-10.53, 8.661, -12.376], [-1.309, 0.684, -12.356], [-1.818, 7.878, -12.329], [0.299, 5.316, -12.086], [-8.194, 10.82, -12.032], [-3.915, 5.803, -12.011], [-9.516, 5.736, -11.995], [-6.439, 3.231, -9.888], [-2.227, 3.052, -9.785], [-8.736, 4.63, -9.676], [-10.784, 9.112, -9.684], [-0.004, 4.505, -9.648], [-4.245, 4.74, -9.622], [-6.387, 9.026, -9.585], [-8.564, 10.504, -9.497], [-2.122, 7.761, -7.682], [-2.186, 1.517, -7.639], [-10.819, 7.598, -7.56], [-0.042, 6.144, -7.522], [-8.674, 6.101, -7.499], [-6.459, 7.516, -7.492], [-0.027, 0.029, -7.501], [-4.211, 6.194, -7.442], [-6.478, 9.162, -5.399], [-8.638, 4.581, -5.399], [-6.478, 3.054, -5.399], [-4.319, 4.581, -5.399], [-10.797, 9.162, -5.399], [-8.638, 10.689, -5.399], [-2.16, 3.054, -5.399], [0.0, 4.581, -5.399], [-8.638, 6.108, -3.239], [-6.478, 7.635, -3.239], [-4.319, 6.108, -3.239], [-2.16, 7.635, -3.239], [-12.957, 6.108, -3.239], [-10.797, 7.635, -3.239], [0.0, 6.108, -3.239], [-2.16, 1.527, -3.239], [-6.478, 9.162, -1.08], [-8.638, 4.581, -1.08], [-6.478, 3.054, -1.08], [-4.319, 4.581, -1.08], [2.16, 3.054, -1.08], [-8.638, 10.689, -1.08], [-2.16, 3.054, -1.08], [0.0, 4.581, -1.08], [-8.638, 6.108, 1.08], [-6.478, 7.635, 1.08], [-4.319, 6.108, 1.08], [-2.16, 7.635, 1.08], [-12.957, 6.108, 1.08], [-10.797, 7.635, 1.08], [0.0, 6.108, 1.08], [-2.16, 1.527, 1.08], [-6.478, 9.162, 3.239], [-8.638, 4.581, 3.239], [-6.478, 3.054, 3.239], [-4.319, 4.581, 3.239], [-10.797, 9.162, 3.239], [-8.638, 10.689, 3.239], [-2.16, 3.054, 3.239], [0.0, 4.581, 3.239], [-8.638, 6.108, 5.399], [-6.478, 7.635, 5.399], [-4.319, 6.108, 5.399], [-2.16, 7.635, 5.399], [-12.957, 6.108, 5.399], [-10.797, 7.635, 5.399], [0.0, 6.108, 5.399], [-2.16, 1.527, 5.399], [-2.146, 3.147, 7.476], [-6.442, 3.105, 7.484], [-6.531, 9.17, 7.489], [2.123, 3.044, 7.515], [-8.667, 4.508, 7.556], [-8.679, 10.642, 7.561], [0.032, 4.608, 7.614], [-4.322, 4.636, 7.656], [-2.163, 7.581, 9.56], [-2.013, 1.565, 9.592], [-8.677, 6.05, 9.646], [-10.82, 7.573, 9.643], [-6.611, 7.645, 9.638], [0.099, 6.244, 9.676], [-8.605, 12.104, 9.718], [-4.413, 6.137, 9.871], [-7.437, 8.501, 11.99], [-1.73, 8.392, 11.99], [-1.589, 2.375, 12.044], [-11.389, 8.354, 12.081], [-5.106, 4.896, 12.331], [-8.332, 5.621, 12.366], [-4.6, 8.894, 12.352], [-2.34, 5.376, 12.373], [-8.172, 11.39, 12.407], [0.568, 6.146, 12.438], [-1.189, 6.704, 14.202], [-6.652, 5.216, 14.231], [-9.304, 4.415, 14.276], [-3.925, 5.946, 14.284], [-11.225, 6.329, 14.32], [-8.549, 7.123, 14.316], [-4.7, 3.272, 14.314], [-2.826, 1.375, 14.331], [-7.72, 9.78, 14.344], [-0.116, 2.15, 14.356], [-5.772, 7.887, 14.34], [3.349, 5.56, 14.37], [-2.022, 3.974, 14.364], [-3.153, 8.593, 14.357], [0.714, 4.729, 14.384], [-10.365, 9.03, 14.419], [-7.768, 4.074, 16.395], [-6.98, 6.716, 16.406], [-5.08, 4.822, 16.408], [-2.36, 5.592, 16.423], [0.316, 6.338, 16.433], [-1.288, 1.021, 16.447], [-1.546, 8.246, 16.42], [-8.039, 11.325, 16.444], [-11.539, 7.878, 16.453], [-9.662, 5.974, 16.437], [-6.156, 9.406, 16.439], [-3.202, 2.903, 16.452], [-4.269, 7.474, 16.445], [-0.48, 3.667, 16.471], [-8.826, 8.651, 16.481], [2.226, 4.452, 16.494], [-5.808, 7.86, 18.606], [-6.609, 5.192, 18.597], [-3.097, 8.632, 18.596], [-7.68, 9.785, 18.626], [-8.495, 7.097, 18.617], [-9.302, 4.432, 18.601], [-10.384, 9.012, 18.636], [-11.195, 6.34, 18.622], [0.675, 4.818, 18.63], [-0.127, 2.14, 18.63], [3.386, 5.589, 18.631], [-1.214, 6.719, 18.604], [-2.026, 4.051, 18.618], [-2.838, 1.373, 18.614], [-3.912, 5.949, 18.601], [-4.731, 3.287, 18.613], [-6.958, 6.73, 20.765], [-7.766, 4.061, 20.759], [-4.26, 7.495, 20.758], [-8.845, 8.64, 20.775], [-9.656, 5.967, 20.768], [-6.144, 9.405, 20.767], [-11.547, 7.878, 20.78], [-8.036, 11.317, 20.777], [-0.485, 3.679, 20.775], [-1.295, 1.01, 20.777], [2.218, 4.445, 20.778], [-2.373, 5.589, 20.769], [-3.186, 2.916, 20.767], [0.324, 6.354, 20.774], [-5.073, 4.824, 20.766], [-1.564, 8.259, 20.763], [-5.798, 7.866, 22.927], [-6.611, 5.192, 22.924], [-3.098, 8.633, 22.923], [-7.687, 9.776, 22.928], [-8.497, 7.1, 22.929], [-9.302, 4.432, 22.922], [-10.389, 9.012, 22.933], [-11.194, 6.338, 22.932], [0.676, 4.814, 22.933], [-0.134, 2.139, 22.932], [3.378, 5.578, 22.93], [-1.213, 6.725, 22.929], [-2.025, 4.047, 22.93], [-2.835, 1.378, 22.932], [-3.912, 5.957, 22.924], [-4.721, 3.284, 22.931], [-6.963, 6.723, 25.084], [-7.764, 4.061, 25.088], [-4.247, 7.506, 25.07], [-8.847, 8.636, 25.08], [-9.654, 5.963, 25.086], [-6.138, 9.418, 25.076], [-11.556, 7.871, 25.085], [-8.042, 11.318, 25.078], [-0.486, 3.675, 25.084], [-1.301, 1.001, 25.085], [2.218, 4.449, 25.082], [-2.368, 5.588, 25.076], [-3.178, 2.914, 25.094], [0.324, 6.354, 25.087], [-5.079, 4.818, 25.087], [-1.562, 8.264, 25.09]]}, "structure_relaxed_in_r2scan": {"lattice_angstrom": [[4.319, 6.108, 0.0], [-12.957, 6.108, 0.0], [-3.346, 2.663, 43.645]], "species": ["Os", "Os", "Os", "Os", "Os", "Os", "Os", "Os", "Os", "Os", "Os", "Os", "Os", "Os", "Os", "Os", "Os", "Os", "Os", "Os", "Os", "Os", "Os", "Os", "Os", "Os", "Os", "Os", "Os", "Os", "Os", "Os", "As", "As", "As", "As", "As", "As", "In", "In", "In", "In", "In", "In", "As", "In", "As", "As", "In", "As", "As", "As", "As", "In", "In", "As", "In", "In", "In", "As", "In", "As", "In", "As", "In", "As", "In", "As", "In", "As", "In", "As", "In", "As", "In", "As", "In", "As", "In", "As", "In", "As", "In", "As", "In", "As", "In", "As", "In", "As", "In", "As", "In", "As", "In", "As", "In", "As", "In", "As", "In", "As", "In", "As", "In", "As", "In", "In", "In", "In", "As", "As", "As", "As", "As", "As", "In", "As", "As", "In", "In", "In", "In", "In", "In", "In", "As", "As", "As", "As", "As", "As", "Os", "Os", "Os", "Os", "Os", "Os", "Os", "Os", "Os", "Os", "Os", "Os", "Os", "Os", "Os", "Os", "Os", "Os", "Os", "Os", "Os", "Os", "Os", "Os", "Os", "Os", "Os", "Os", "Os", "Os", "Os", "Os", "Os", "Os", "Os", "Os", "Os", "Os", "Os", "Os", "Os", "Os", "Os", "Os", "Os", "Os", "Os", "Os", "Os", "Os", "Os", "Os", "Os", "Os", "Os", "Os", "Os", "Os", "Os", "Os", "Os", "Os", "Os", "Os", "Os", "Os", "Os", "Os", "Os", "Os", "Os", "Os", "Os", "Os", "Os", "Os", "Os", "Os", "Os", "Os", "Os", "Os", "Os", "Os", "Os", "Os", "Os", "Os", "Os", "Os", "Os", "Os", "Os", "Os", "Os", "Os"], "cartesian_positions_angstrom": [[-2.438, 5.208, -16.481], [-0.573, 3.291, -16.468], [-4.335, 7.117, -16.464], [-7.045, 6.356, -16.461], [-9.769, 5.566, -16.435], [-8.939, 8.247, -16.448], [-1.372, 0.622, -16.43], [-3.548, 9.767, -16.433], [-11.639, 7.489, -16.434], [-1.624, 7.872, -16.444], [-5.162, 4.417, -16.441], [2.128, 4.067, -16.431], [-6.233, 9.022, -16.425], [-3.284, 2.51, -16.423], [-8.115, 10.913, -16.412], [0.244, 5.99, -16.402], [-0.927, 4.823, -14.404], [-7.372, 7.899, -14.381], [-8.162, 5.24, -14.384], [-4.708, 8.607, -14.366], [-3.578, 4.135, -14.387], [-5.525, 5.949, -14.379], [0.166, 0.259, -14.354], [1.831, 5.623, -14.326], [-2.799, 6.727, -14.367], [0.982, 2.932, -14.355], [-10.094, 7.146, -14.352], [-9.332, 9.725, -14.316], [-1.672, 2.174, -14.298], [-6.37, 3.319, -14.279], [-6.555, 10.517, -14.239], [-0.133, 7.467, -14.145], [-3.169, 2.752, -12.435], [-6.69, 4.918, -12.422], [-6.164, 8.616, -12.368], [-10.536, 8.653, -12.37], [-1.305, 0.685, -12.33], [-1.842, 7.854, -12.344], [0.27, 5.236, -12.098], [-8.176, 10.84, -12.06], [-3.917, 5.769, -12.059], [-9.513, 5.765, -12.025], [-6.456, 3.267, -9.944], [-2.237, 3.048, -9.794], [-8.755, 4.679, -9.7], [-10.785, 9.122, -9.665], [-0.003, 4.504, -9.634], [-4.239, 4.77, -9.647], [-6.389, 9.048, -9.596], [-8.575, 10.513, -9.527], [-2.116, 7.792, -7.672], [-2.182, 1.53, -7.61], [-10.816, 7.602, -7.529], [-0.047, 6.152, -7.535], [-8.668, 6.104, -7.52], [-6.455, 7.538, -7.477], [-0.026, 0.022, -7.535], [-4.197, 6.204, -7.465], [-6.478, 9.162, -5.399], [-8.638, 4.581, -5.399], [-6.478, 3.054, -5.399], [-4.319, 4.581, -5.399], [-10.797, 9.162, -5.399], [-8.638, 10.689, -5.399], [-2.16, 3.054, -5.399], [0.0, 4.581, -5.399], [-8.638, 6.108, -3.239], [-6.478, 7.635, -3.239], [-4.319, 6.108, -3.239], [-2.16, 7.635, -3.239], [-12.957, 6.108, -3.239], [-10.797, 7.635, -3.239], [0.0, 6.108, -3.239], [-2.16, 1.527, -3.239], [-6.478, 9.162, -1.08], [-8.638, 4.581, -1.08], [-6.478, 3.054, -1.08], [-4.319, 4.581, -1.08], [2.16, 3.054, -1.08], [-8.638, 10.689, -1.08], [-2.16, 3.054, -1.08], [0.0, 4.581, -1.08], [-8.638, 6.108, 1.08], [-6.478, 7.635, 1.08], [-4.319, 6.108, 1.08], [-2.16, 7.635, 1.08], [-12.957, 6.108, 1.08], [-10.797, 7.635, 1.08], [0.0, 6.108, 1.08], [-2.16, 1.527, 1.08], [-6.478, 9.162, 3.239], [-8.638, 4.581, 3.239], [-6.478, 3.054, 3.239], [-4.319, 4.581, 3.239], [-10.797, 9.162, 3.239], [-8.638, 10.689, 3.239], [-2.16, 3.054, 3.239], [0.0, 4.581, 3.239], [-8.638, 6.108, 5.399], [-6.478, 7.635, 5.399], [-4.319, 6.108, 5.399], [-2.16, 7.635, 5.399], [-12.957, 6.108, 5.399], [-10.797, 7.635, 5.399], [0.0, 6.108, 5.399], [-2.16, 1.527, 5.399], [-2.14, 3.138, 7.509], [-6.428, 3.102, 7.52], [-6.546, 9.154, 7.533], [2.12, 3.038, 7.546], [-8.67, 4.502, 7.525], [-8.685, 10.654, 7.535], [0.03, 4.623, 7.596], [-4.307, 4.66, 7.633], [-2.161, 7.633, 9.625], [-2.038, 1.59, 9.632], [-8.684, 6.044, 9.641], [-10.83, 7.577, 9.661], [-6.624, 7.654, 9.685], [0.081, 6.239, 9.708], [-8.62, 12.112, 9.725], [-4.4, 6.14, 9.899], [-7.466, 8.488, 12.049], [-1.679, 8.417, 12.051], [-1.575, 2.407, 12.083], [-11.378, 8.388, 12.1], [-5.112, 4.945, 12.346], [-8.356, 5.636, 12.387], [-4.611, 8.886, 12.381], [-2.329, 5.374, 12.382], [-8.167, 11.396, 12.393], [0.611, 6.125, 12.443], [-1.18, 6.695, 14.181], [-6.666, 5.225, 14.244], [-9.289, 4.425, 14.314], [-3.924, 5.93, 14.289], [-11.232, 6.332, 14.342], [-8.524, 7.118, 14.364], [-4.699, 3.276, 14.338], [-2.822, 1.362, 14.352], [-7.718, 9.786, 14.384], [-0.119, 2.154, 14.385], [-5.775, 7.897, 14.368], [3.391, 5.557, 14.403], [-2.017, 3.988, 14.392], [-3.163, 8.594, 14.385], [0.742, 4.769, 14.42], [-10.388, 9.021, 14.43], [-7.758, 4.063, 16.43], [-6.959, 6.715, 16.438], [-5.083, 4.814, 16.436], [-2.359, 5.587, 16.445], [0.32, 6.337, 16.454], [-1.289, 1.01, 16.46], [-1.539, 8.238, 16.423], [-8.026, 11.327, 16.467], [-11.534, 7.874, 16.466], [-9.67, 5.97, 16.457], [-6.148, 9.401, 16.46], [-3.202, 2.898, 16.452], [-4.266, 7.456, 16.44], [-0.467, 3.681, 16.475], [-8.846, 8.648, 16.487], [2.236, 4.446, 16.517], [-5.8, 7.86, 18.598], [-6.6, 5.193, 18.577], [-3.09, 8.627, 18.6], [-7.672, 9.784, 18.605], [-8.497, 7.097, 18.599], [-9.297, 4.433, 18.587], [-10.386, 9.007, 18.62], [-11.191, 6.344, 18.618], [0.684, 4.817, 18.625], [-0.125, 2.144, 18.605], [3.396, 5.591, 18.62], [-1.21, 6.719, 18.589], [-2.014, 4.049, 18.604], [-2.83, 1.376, 18.593], [-3.912, 5.946, 18.58], [-4.728, 3.283, 18.605], [-6.961, 6.729, 20.752], [-7.771, 4.053, 20.763], [-4.264, 7.489, 20.738], [-8.848, 8.634, 20.767], [-9.66, 5.963, 20.769], [-6.148, 9.396, 20.763], [-11.553, 7.87, 20.776], [-8.042, 11.306, 20.764], [-0.488, 3.675, 20.762], [-1.297, 1.004, 20.771], [2.218, 4.44, 20.769], [-2.375, 5.583, 20.762], [-3.189, 2.913, 20.746], [0.325, 6.349, 20.77], [-5.074, 4.816, 20.766], [-1.567, 8.253, 20.747], [-5.799, 7.86, 22.912], [-6.603, 5.193, 22.89], [-3.099, 8.625, 22.908], [-7.683, 9.77, 22.901], [-8.496, 7.097, 22.905], [-9.305, 4.428, 22.887], [-10.385, 9.01, 22.905], [-11.199, 6.332, 22.91], [0.675, 4.811, 22.909], [-0.133, 2.14, 22.9], [3.379, 5.577, 22.907], [-1.21, 6.723, 22.891], [-2.025, 4.046, 22.909], [-2.831, 1.378, 22.898], [-3.909, 5.953, 22.898], [-4.718, 3.283, 22.905], [-6.971, 6.709, 25.055], [-7.77, 4.053, 25.056], [-4.252, 7.491, 25.044], [-8.848, 8.628, 25.064], [-9.669, 5.954, 25.06], [-6.143, 9.411, 25.063], [-11.563, 7.866, 25.064], [-8.058, 11.301, 25.051], [-0.495, 3.657, 25.07], [-1.302, 0.999, 25.069], [2.213, 4.438, 25.06], [-2.375, 5.585, 25.069], [-3.19, 2.896, 25.072], [0.323, 6.351, 25.067], [-5.084, 4.807, 25.077], [-1.57, 8.253, 25.06]]}}], "notes_on_the_results": {"notes": ["at electron barriers under 0.11 eV the Fermi level is inside r²SCAN's own conduction band, whose electrons may hold the barrier up", "the search could add or remove atoms at the chemical potentials given, as if from a reservoir, and the interface energy includes what that gained; had the two crystals been their only source, with pure elements left over, the same cells would give 1.88 J/m², or less if those elements reacted in turn"]}, "run_times": ["structure search with the learned potential PET-MAD, 6 runs (103 to 236 atoms): 344 to 1,458 s each on 16 vCPUs (AMD EPYC, Intel Xeon).", "r²SCAN relaxation in our DFT code (228 atoms): 355 s on 60 vCPUs (AMD EPYC).", "r²SCAN single point in our DFT code (228 atoms): 663 s on 60 vCPUs (AMD EPYC)."]}